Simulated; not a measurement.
{"title": "A matched pair for the selective deposition of Mo: MoCl₅, with pyridine as the inhibitor, on Cu(111) and on SiO₂", "precursor": "MoCl₅ [molybdenum pentachloride]", "inhibitor": "pyridine", "co-reactant": "H₂ [hydrogen]", "series": ["Selective deposition: MoCl₅ [molybdenum pentachloride], after pyridine, on two surfaces. The first is each member in turn, and the second is amorphous SiO₂ with 4.1 OH per nm²", "Selective deposition: each precursor, after pyridine, on two surfaces. The first is bare Cu(111), and the second is amorphous SiO₂ with 4.1 OH per nm²", "Selective deposition: MoCl₅ [molybdenum pentachloride], after each inhibitor, on two surfaces. The first is bare Cu(111), and the second is amorphous SiO₂ with 4.1 OH per nm²"], "method": "Plane-wave PAW DFT, on periodic slabs. Learned potentials quenched any glass and proposed the poses and paths, and r²SCAN+rVV10 refined the lowest, so it gives the structures, bond lengths and charges. The other functionals' energies are single points on those structures, with hybrids only where the slab has a gap. A lower pose or path may exist, and only a few sorts of first reaction were searched. On a layer those were up to three sorts at what is left of the surface, and one attack on the inhibitor.", "known_errors": "Such calculations failed our test of whether they predict a measured selectivity. A kinetic rule, which we fixed beforehand, turned their energies into a call of growth on one surface, on the other, or with no selectivity. It was right for 22 of 50 published cases (44%), where always saying “no selectivity” is right for 25. Of the 25 selective cases it got 6 and had 3 backwards, and it called 9 of the other 25 selective. Where all the functionals agreed it was right for 19 of 38. On 24 further cases it got 11, as does that same guess. This tests the slabs, the energies and that rule together, and says nothing of any one energy's accuracy. The simpler comparisons of rates that are given here weren't tested themselves, and neither they nor the methods' agreement should be read as a forecast of whether or where a film grows. Each surface is one small, ideal patch, which is taken to stay as it is. A rate is that of the most reactive site that was found, however scarce, so a face with few such sites can seem as reactive as one with many. Steps, grain boundaries, dirt, later reactions, the precursor's decomposition in the gas and the growth of nuclei are left out, so a ratio of first steps' rates isn't a film's selectivity. This method's transition states missed our check against measurements: r²SCAN+rVV10 put 18 of 19, mostly of small molecules on silicon and metals, lower against the gas than experiments do, and was off by 0.38 eV on average (76% of their mean size, or 3.7 decades in a rate at 250 °C), and rev-vdW-DF2 by 0.30 eV (59%). A second check judged r²SCAN+rVV10's mean errors by pass marks that we fixed beforehand. Its measurements are mostly of small molecules, and its desorptions mostly of weakly bound ones, near 200 K. The 55 free-energy barriers to desorption from metals were 22% off, mostly too high, which passes, but is no better than guessing one value for all (rev-vdW-DF2 was 30% off, mostly too low, and misses). Without Au and Ag r²SCAN+rVV10's error is 32%, which would miss. The 31 on bare oxides and graphite were 18% off, which passes (rev-vdW-DF2 was 29% off, and misses). The 20 prefactors of desorption were 1.5 decades off, mostly too high, which only just passes, but is no better than guessing one value for all. The 16 free-energy barriers to a first reaction on metals were 26% off, mostly too low, which misses (rev-vdW-DF2 was 26% off, mostly too low, and misses). The 14 free-energy barriers to a layer's decomposition on metals were 51% off, mostly too high, which misses, and is no better than guessing one value for all (rev-vdW-DF2 was 50% off, and misses). The worst was four times too high, in a perfect layer that left its fragments no free site, and 3 more layers gave no value. The 10 chances that a precursor reacts at a collision were 4.2 decades off, too high in 8, which misses, and is no better than guessing one value for all (rev-vdW-DF2 was 4.0 decades off, too high in 8, and misses). About half of those references are our estimates from the dose that saturates a face, whereas the calculation is for its best site. The 12 chances that H₂ or CH₄ reacts at a collision with a metal were 1.6 decades off, too high in 12, which passes (rev-vdW-DF2 was 1.0 decades off, too high in 10, and passes). The 43 full layers' densities were 27% off, which misses. On metals the outcome was right for 42 of 43 molecules that react on heating, and 18 of 27 that leave whole, which misses. Another 5 of its slowest cases hadn't ended. No rate was checked for a precursor of Mo, Ru or Hf, on a native oxide, or for any precursor on a layer. The SiO₂ slab isn't in its lowest form. The values here count from the slab as it was prepared, unless they say otherwise.", "definitions": "Energies are electronic ones, in eV, with no zero-point term. A binding energy, a top and a reaction energy count from the surface and the molecule apart, and are negative where they lie lower. A reaction's top is its highest saddle, or what stands in for one, and its products may lie higher still. Its barrier is that top above the whole molecule's bound state, as it's given. No barrier was searched between that state and the gas or a path's start, so the desorption barrier is taken as the binding's size. A reaction's values are those of the site where its path was followed, and its product may lie lower at another. A table of the fastest reaction's rates takes each method's own fastest at each temperature. But on a layer each reaction's way in from the gas was followed too, and gives the top where it's the harder step. A layer's loss counts from the intact layer, with any co-reactant apart. It's that of one of the better-held molecules, so a weaker one may go sooner, and the last ones later. A method that has no value for it is given r²SCAN+rVV10's in the fates. Those and the uptakes are a freshly dosed layer's, before any co-reactant. A star marks what is bound to the surface, and ·H a molecule or ligand that has taken up a hydrogen.", "rates": {"about": "Rates are by transition-state theory, from each named method's energies on r²SCAN+rVV10's structures, with a value for each temperature. The spread is the range of the methods' logarithms. rev-vdW-DF2 and optB88-vdW are close kin, so their agreement shows little. Gases are ideal, with their translation, rigid rotation, symmetry number and spin. Calculated vibrations are r²SCAN+rVV10's harmonic ones, of the whole molecule and of the surface's light atoms that it engages. A small imaginary one counts as real, and any under 50 cm⁻¹ is raised to that. Vibrations from the clean face are r²SCAN+rVV10's harmonic ones for the same sort of state without the inhibitor, so they leave out any entropy that crowding takes. Estimated vibrations come from a rule of ours, which turns a gas's rigid motions into soft vibrations and is fitted to calculated ones, so their prefactors are only typical ones. On 919 calculated states, most of them outside that fit, it misses the free energy's thermal part by 12% on average (about 13-fold in a rate at 280 °C), and by far more with bulky ligands, so it's shifted to match a like calculated state where there is one. Every site is taken to cover 0.2 nm², to match the calculated one, to ignore its neighbours and to trap each molecule that strikes it while it's empty. Desorption follows from that by detailed balance. “At once” marks a constant over kT/h, about 10¹³ s⁻¹, where this theory fails and no spread is given. A reaction's rate is how fast an unreacted site is converted for good, if that were its only reaction. A product can fall back until its by-product leaves, or until a further step uses it up, which is assumed to take a second. Only the time that a site spends unreacted is counted, so a rate can exceed that step's. A layer's group that leaves as a molecule counts as lost only once it's in the gas. An H atom that splits off an arriving molecule on a metal is assumed not to return. The rate includes the wait for a molecule, so it can't exceed the collisions, and methods that all reach that limit may still differ on the barrier. Tunnelling, other conformers and a weakly bound molecule's free gliding are left out, so the spread isn't the whole error. These are single steps on an ideal face, and not rates of growth.", "celsius": [250, 400, 550], "pressures_Pa": {"precursor": 10, "inhibitor": 100, "co-reactant": 100}}, "surfaces": {"Cu(111)": {"is": "bare Cu(111)", "work_function_eV": {"r²SCAN+rVV10": 4.93}}, "SiO₂": {"is": "amorphous SiO₂ with 4.1 OH per nm²", "note": "This is one patch of 1.5 nm² of one glass, whose sites differ from each other and from other patches'. It has strained small rings, and hollows about 5 Å deep.", "slab's_band_edges_from_the_vacuum_eV": {"r²SCAN+rVV10": {"highest_filled": -8.15, "lowest_empty": -1.93}, "HSE06-D3(BJ)": {"highest_filled": -9.09, "lowest_empty": -1.75}}}}, "precursor_on_the_clean_surfaces": {"Cu(111)": {"cell": "0.88 nm², 64 atoms before the gas, 4×4 k-points and 510 eV", "whole_molecule": {"held_by": "3 bonds between its Mo and the face's Cu and 6 bonds between its Cl and the face's Cu", "shortest_distances_Å": {"its Mo to the face's Cu": 2.61, "its Cl to the face's Cu": 2.32}, "its_most_stretched_bond": "Mo–Cl, by 14%", "bader_charge_of_the_bound_molecule_e": -1.17, "binding_energy_eV": {"r²SCAN+rVV10": -3.84, "rev-vdW-DF2": -2.63, "optB88-vdW": -2.68, "spread": "1.21 eV (32%)"}, "vibrations": "calculated", "desorption": {"log10_prefactor_per_second_at_400_C": 17.2, "log10_rate_constant_per_second": {"r²SCAN+rVV10": [-18.5, -10.5, -5.5], "rev-vdW-DF2": [-6.9, -1.5, 1.9], "optB88-vdW": [-7.4, -1.9, 1.6], "spread": [11.6, 9.0, 7.4]}}}, "fastest_reaction_by_r²SCAN+rVV10_at_400_C": {"equation": "MoCl₅ → MoCl₄* + Cl*", "doubts": ["Some of these results are doubtful; see the notes after them."], "sort": "scission of its Mo–Cl bond", "lengths_at_its_top_Å": {"Mo–Cl, parting": 3.39}, "bader_charge_of_the_gas's_atoms_at_its_end_e": -1.53, "reaction_energy_eV": {"r²SCAN+rVV10": -4.16, "rev-vdW-DF2": -2.82, "optB88-vdW": -2.86, "spread": "1.34 eV (32%)"}, "vibrations": "calculated", "log10_prefactor_per_second_at_400_C": 12.7, "notes_on_the_results": {"doubts": ["By r²SCAN+rVV10 at 400 °C its product mostly falls back, so its rate rests on the assumed further step, and would be higher if that is quicker, as when its parts move apart on the metal or one of them desorbs."]}}}, "SiO₂": {"cell": "1.45 nm², 101 atoms before the gas, 1×1 k-points and 540 eV", "whole_molecule": {"held_by": "1 bond between its Mo and the face's O and 1 hydrogen bond between its Cl and the face's H", "shortest_distances_Å": {"its Mo to the face's O": 2.28, "its Cl to the face's H": 2.11}, "bader_charge_of_the_bound_molecule_e": -0.04, "binding_energy_eV": {"r²SCAN+rVV10": -1.08, "rev-vdW-DF2": -0.9, "optB88-vdW": -1.18, "HSE06-D3(BJ)": -1.15, "spread": "0.28 eV (26%)"}, "vibrations": "calculated", "desorption": {"log10_prefactor_per_second_at_400_C": 17.6, "log10_rate_constant_per_second": {"r²SCAN+rVV10": [8.3, 10.4, 11.7], "rev-vdW-DF2": [10.0, 11.7, 12.8], "optB88-vdW": [7.4, 9.7, 11.1], "HSE06-D3(BJ)": [7.6, 9.9, 11.3], "spread": [2.6, 2.0, 1.7]}}}, "fastest_reaction_by_r²SCAN+rVV10_at_400_C": {"equation": "O–H* + MoCl₅ → O–MoCl₄* + HCl", "doubts": ["Some of these results are doubtful; see the notes after them."], "sort": "exchange of its Cl with the face's O–H", "lengths_at_its_top_Å": {"O–H, parting": 1.83, "H–Cl, forming": 1.31, "Mo–O, forming": 1.96}, "reaction_energy_with_the_by_product_in_the_gas_eV": {"r²SCAN+rVV10": -0.2, "rev-vdW-DF2": -0.15, "optB88-vdW": -0.4, "HSE06-D3(BJ)": -0.35, "spread": "0.25 eV (125%)"}, "the_same_with_the_product_settled_to_a_lower_form_which_the_rates_do_not_use_eV": {"r²SCAN+rVV10": -0.67, "rev-vdW-DF2": -0.5, "optB88-vdW": -0.65, "HSE06-D3(BJ)": -0.72, "spread": "0.22 eV (33%)"}, "desorption_barrier_of_the_by_product_eV": {"r²SCAN+rVV10": 0.34, "rev-vdW-DF2": 0.31, "optB88-vdW": 0.4, "HSE06-D3(BJ)": 0.37, "spread": "0.09 eV (26%)"}, "vibrations": "calculated", "log10_prefactor_per_second_at_400_C": 13.3, "notes_on_the_results": {"doubts": ["Another proposed path, which might be lower, came to nothing in DFT."]}}, "other_reactions": [{"equation": "MoCl₅ → MoCl₄* + Cl*", "no_result": "DFT followed it, but its top, its product or its rate was unsound, so its values are left out. As calculated it wasn't clearly faster than those that are given, though it might be."}]}}, "inhibitor_on_the_clean_surfaces": {"Cu(111)": {"cell": "0.88 nm², 64 atoms before the gas, 4×4 k-points and 510 eV", "whole_molecule": {"held_by": "1 bond between its N and the face's Cu", "shortest_distances_Å": {"its N to the face's Cu": 2.07}, "bader_charge_of_the_bound_molecule_e": 0.04, "binding_energy_eV": {"r²SCAN+rVV10": -0.98, "rev-vdW-DF2": -0.78, "optB88-vdW": -0.84, "spread": "0.20 eV (20%)"}, "vibrations": "calculated", "desorption": {"log10_prefactor_per_second_at_400_C": 16.2, "log10_rate_constant_per_second": {"r²SCAN+rVV10": [8.1, 9.9, 11.1], "rev-vdW-DF2": [10.0, 11.4, 12.3], "optB88-vdW": [9.4, 11.0, 11.9], "spread": [1.9, 1.5, 1.2]}}}, "fastest_reaction_by_r²SCAN+rVV10_at_400_C": {"equation": "pyridine → C₅H₄N* + H*, by C–H scission", "doubts": ["Some of these results are doubtful; see the notes after them."], "sort": "scission of one of its C–H bonds", "lengths_at_its_top_Å": {"C–H, parting": 1.57}, "bader_charge_of_the_gas's_atoms_at_its_end_e": -0.69, "reaction_energy_eV": {"r²SCAN+rVV10": -0.76, "rev-vdW-DF2": -0.35, "optB88-vdW": -0.32, "spread": "0.44 eV (58%)"}, "vibrations": "calculated", "log10_prefactor_per_second_at_400_C": 12.7, "notes_on_the_results": {"doubts": ["By r²SCAN+rVV10 at 400 °C its H could return within a second, so its rate holds only if that H is carried off."]}}}, "SiO₂": {"cell": "1.45 nm², 101 atoms before the gas, 1×1 k-points and 540 eV", "whole_molecule": {"held_by": "1 hydrogen bond between its N and the face's H", "shortest_distances_Å": {"its N to the face's H": 1.55}, "bader_charge_of_the_bound_molecule_e": 0.1, "binding_energy_eV": {"r²SCAN+rVV10": -1.17, "rev-vdW-DF2": -1.15, "optB88-vdW": -1.32, "HSE06-D3(BJ)": -1.28, "ωB97M-V": -1.12, "spread": "0.20 eV (17%)"}, "vibrations": "calculated", "desorption": {"log10_prefactor_per_second_at_400_C": 16.5, "log10_rate_constant_per_second": {"r²SCAN+rVV10": [6.3, 8.6, 10.0], "rev-vdW-DF2": [6.5, 8.8, 10.2], "optB88-vdW": [4.9, 7.5, 9.1], "HSE06-D3(BJ)": [5.3, 7.8, 9.4], "ωB97M-V": [6.7, 9.0, 10.3], "spread": [1.8, 1.5, 1.2]}}}, "reactions": "None was found, of the sorts that are searched."}}, "inhibitor_layers": {"Cu(111)": {"form": "a layer of C₅H₄N from pyridine, held by N–Cu and C–Cu bonds (pyridine → C₅H₄N* + ½ H₂)", "molecules_in_the_cell": 7, "molecules_per_nm2": 4.7, "height_Å": 5.3, "bonds_to_the_face": {"C–Cu": {"for_each_molecule": 1.7, "mean_Å": 2.06}, "N–Cu": {"for_each_molecule": 1.0, "mean_Å": 2.0}}, "share_of_the_face_hidden_from_above": 0.95, "widest_opening_from_above_Å": 1.0, "widest_opening_with_one_missing_Å": 2.7, "energy_of_adding_the_first_eV": {"r²SCAN+rVV10": -0.44, "rev-vdW-DF2": -0.2, "optB88-vdW": -0.22, "spread": "0.24 eV (55%)"}, "loss_by_H₂": {"equation": "C₅H₄N* + H₂ → pyridine + H*", "reaction_energy_with_the_by_product_in_the_gas_eV": {"r²SCAN+rVV10": -0.02, "rev-vdW-DF2": -0.15, "optB88-vdW": 0.01, "spread": "0.16 eV"}, "vibrations": "calculated", "log10_rate_per_molecule_per_second": {"r²SCAN+rVV10": [-2.4, -0.9, 0.0], "rev-vdW-DF2": [-3.7, -2.0, -0.9], "optB88-vdW": [-4.6, -2.7, -1.4], "spread": [2.2, 1.8, 1.4]}, "notes_on_the_results": {"doubts": ["This is of H₂'s binding. No bound state of the whole molecule was found."]}}, "notes_on_the_results": {"doubts": ["At 200 °C, with the inhibitor at 100 Pa and what it gives off at 0.1 Pa, this layer's free energy is about 0.8 eV a cell above that of a layer of 2 molecules, by r²SCAN+rVV10 and a lone molecule's thermal terms. So it would fill only with more of the inhibitor, or less of that gas."]}}, "SiO₂": {"form": "a layer of whole pyridine molecules (pyridine → pyridine*)", "doubts": ["Some of these results are doubtful; see the notes after them."], "molecules_in_the_cell": 3, "molecules_per_nm2": 2.1, "height_Å": 2.8, "hydrogen_bonds": {"the face's O–H to its N": {"for_each_molecule": 1.0, "mean_Å": 1.63}}, "share_of_the_face_hidden_from_above": 0.55, "widest_opening_from_above_Å": 5.6, "widest_opening_with_one_missing_Å": 5.7, "face's_protons_left_in_the_cell": {"O–H": 6}, "energy_of_adding_the_first_eV": {"r²SCAN+rVV10": -1.17, "rev-vdW-DF2": -1.15, "optB88-vdW": -1.32, "HSE06-D3(BJ)": -1.28, "ωB97M-V": -1.12, "spread": "0.20 eV (17%)"}, "notes_on_the_results": {"doubts": ["By r²SCAN+rVV10 this form wouldn't be taken up in 100 s at 100 Pa and then stay for a second, between 100 and 300 °C, so the layer may not form.", "The layer that we call full hides 55% of the face, not counting the face's own groups, and has an opening 5.6 Å wide. One more molecule can be added, and only our criterion on its energy stops the layer there."]}}}, "precursor_on_a_full_layer": {"Cu(111)": {"note": "These take the layer as given, though r²SCAN+rVV10 doesn't show it to stay at 400 or 550 °C.", "cell": "1.48 nm², with 178 atoms in the slab and its layer, 2×2 k-points and a cutoff of 510 eV", "doubts": ["Some of these results are doubtful; see the notes after them."], "not_searched": ["The products of an attack at the N that anchors the inhibitor, with a ligand going to the face's Cu didn't keep their bonds as DFT relaxed them."], "whole_molecule": {"held_by": "the charge that it has traded with the surface, with no bond or hydrogen bond, going by distances", "shortest_distances_Å": {"its Cl to an inhibitor's H": 2.52}, "height_of_its_Mo_above_the_undisturbed_layer's_highest_heavy_atom_Å": 3.3, "bader_charge_of_the_bound_molecule_e": -0.9, "binding_energy_eV": {"r²SCAN+rVV10": -2.52, "rev-vdW-DF2": -2.05, "optB88-vdW": -2.28, "spread": "0.47 eV (19%)"}, "vibrations": "estimated", "desorption": {"log10_prefactor_per_second_at_400_C": 16.8, "log10_rate_constant_per_second": {"r²SCAN+rVV10": [-6.0, -0.9, 2.3], "rev-vdW-DF2": [-1.5, 2.6, 5.2], "optB88-vdW": [-3.8, 0.9, 3.8], "spread": [4.5, 3.5, 2.9]}}}, "note_on_the_rates": "They take the molecule to wait as the bound ion, whose coverage isn't known. An empty site's rate, which is an upper limit, has a log10 of 0.2 at 400 °C in r²SCAN+rVV10.", "notes_on_the_results": {"doubts": ["The bound precursor is partly or wholly an ion, with no bond to the face or the layer. Such ions repel, so this binding holds only for about one to a cell, and doesn't show that they would fill the sites. No hybrid checked that transfer of charge, which semilocal functionals tend to overstate."]}}, "SiO₂": "It wasn't calculated, since this layer isn't shown to stay at any of these temperatures, by any of the methods."}, "precursor_on_a_layer_with_one_molecule_missing": {"Cu(111)": {"note": "These take the layer as given, though r²SCAN+rVV10 doesn't show it to stay at 400 or 550 °C.", "cell": "1.48 nm², with 168 atoms in the slab and its layer, 2×2 k-points and a cutoff of 510 eV", "whole_molecule": {"held_by": "bonding of its Cl to the face's Cu and bonding of its Mo to an inhibitor's C", "shortest_distances_Å": {"its Mo to an inhibitor's C": 2.66, "its Cl to the face's Cu": 2.36}, "height_of_its_Mo_above_the_undisturbed_layer's_highest_heavy_atom_Å": -0.1, "bader_charge_of_the_bound_molecule_e": -1.45, "binding_energy_eV": {"r²SCAN+rVV10": -3.61, "rev-vdW-DF2": -2.61, "optB88-vdW": -2.91, "spread": "1.00 eV (28%)"}, "vibrations": "estimated", "desorption": {"log10_prefactor_per_second_at_400_C": 17.7, "log10_rate_constant_per_second": {"r²SCAN+rVV10": [-16.4, -8.8, -3.9], "rev-vdW-DF2": [-6.7, -1.2, 2.2], "optB88-vdW": [-9.6, -3.5, 0.4], "spread": [9.7, 7.6, 6.1]}}}, "reactions": "No further reaction was searched, since in the learned potential the precursor reacts freely with the face itself. The products of scission of its Mo–Cl bond didn't keep their bonds as DFT relaxed them."}, "SiO₂": "It wasn't calculated, since this layer isn't shown to stay at any of these temperatures, by any of the methods."}, "comparison": {"about": "These are calculated steps on ideal slabs, and no forecast of whether or where a film grows, even where the methods agree. A rule that we built on such steps called 22 of 50 published cases of selective deposition rightly (44%), where always saying “no selectivity” gets 25. What follows comes from the same states as the rates above. The precursor's uptake is how often an empty site gains it for at least a second. Where the bound molecule stays that long, every collision is assumed to count, less any that a calculated saddle before that state turns back. Otherwise it's the collisions times the chance of its likeliest reaction that leaves its central atom there. It has a range where a product can fall back or carry that atom off, or where the whole molecule, if it ignored its neighbours, would fill most sites but leaves within a second, as the further step that uses that state up takes a second or no time. Where r²SCAN+rVV10 has a by-product leave within that second, its calculated exit is the further step, and gives no range. By our own criterion the inhibitor stays where a lone molecule takes the layer's form within 100 s at 100 Pa, and then can't return to the gas within a second. A form that loses an H to a metal, or an acidic one to a bare metallic nitride's N or a metal's adsorbed O (whose hop to the metal is assumed), stays instead unless it's over 0.2 eV uphill in free energy, with that H adsorbed or gone as H₂ at 0.1 Pa, and always where we lack the H's energy. The layer is then taken to be complete, unless heat removes one of its molecules, or takes one over the top of a scission on a metal (other than a β hydrogen's), within a second, which may only thin it, and the precursor then has no rate. Nor has it where a form that wouldn't last crosses such a top, or loses one of two fragments other than H, sooner than it returns to the gas. Otherwise, where no form stays the surface is taken to be clean, though a few molecules may still break there, and where only another form does, whose layer wasn't calculated, the precursor has no rate. A layer is full by our own cut-off on what a further molecule gains, and a missing molecule's site is as it was before the inhibitor came. Further bonds, cross-links and reactions of a molecule's leftover ligands are left out, and only a few sorts of loss were searched. A form that has given off a by-product is assumed not to return, though on a hydroxylated oxide it might, by taking a neighbouring OH's proton.", "the_inhibitor's_fate": {"Cu(111)": {"note": "These leave out its decomposition, which has no calculated rate.", "r²SCAN+rVV10": ["stays only if its by-product can't return", "doesn't stay", "doesn't stay"], "rev-vdW-DF2": ["doesn't stay", "doesn't stay", "doesn't stay"], "optB88-vdW": ["doesn't stay", "doesn't stay", "doesn't stay"]}, "SiO₂": {"r²SCAN+rVV10": ["doesn't stay", "doesn't stay", "doesn't stay"], "rev-vdW-DF2": ["doesn't stay", "doesn't stay", "doesn't stay"], "optB88-vdW": ["doesn't stay", "doesn't stay", "doesn't stay"], "HSE06-D3(BJ)": ["doesn't stay", "doesn't stay", "doesn't stay"], "ωB97M-V": ["doesn't stay", "doesn't stay", "doesn't stay"]}}, "log10_of_the_precursor's_uptake_on_Cu(111)_over_that_on_SiO₂": {"without the inhibitor": {"r²SCAN+rVV10": [1.0, 1.8, 2.2], "rev-vdW-DF2": [2.0, 2.5, 1.9], "optB88-vdW": [0.0, 0.4, 0.3], "spread": [2.0, 2.1, 1.9]}}, "at_400_C": {"the inhibitor": "By r²SCAN+rVV10, on Cu(111) the inhibitor doesn't stay, and on SiO₂ it doesn't stay.", "without the inhibitor": "By r²SCAN+rVV10, on Cu(111) the precursor binds by 3.8 eV and stays, and is assumed to be taken up at every collision, which is an upper limit, as any barrier on its way in is left out. On SiO₂ the precursor is taken up by reacting (O–H* + MoCl₅ → O–MoCl₄* + HCl), at about 10^2 s⁻¹. On SiO₂ that reaction may have an easier way than the one that is given, so the rate may be too low. Its calculated uptake is at least tenfold faster on Cu(111) by r²SCAN+rVV10 and rev-vdW-DF2, but within tenfold on the two by optB88-vdW. It's over 1 s⁻¹ on both by all 3 methods."}}, "run_times": {"about": "Measured hours of all the calculations that this pair draws on, most of which other records share. A card is a GPU.", "programs": ["dft", "dft", "PET-MAD-S 1.6.0", "simple-dftd3 1.7"], "r²SCAN+rVV10": {"core_hours": 1330.75}, "rev-vdW-DF2": {"core_hours": 118.86}, "optB88-vdW": {"core_hours": 133.8}, "HSE06-D3(BJ)": {"core_hours": 1.48, "card_hours": 0.09}, "ωB97M-V": {"core_hours": 0.21, "card_hours": 0.07}, "searches, and other runs": {"core_hours": 315.02, "card_hours": 0.19}}}